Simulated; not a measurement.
{"formula": "KAg2BiCl6", "space_group": "R3", "property": "relaxed structure and formation energy", "method": {"name": "r²SCAN+rVV10", "program": "dft"}, "notes": ["A learned potential took the relaxation's first steps, and DFT finished it. No distortion of lower symmetry was looked for, except any that an order of spins or orbitals brings, so the crystal may be unstable against one.", "The values with spin–orbit coupling rest on a further run, with no atom moved. All the others leave it out. In our tests on four compounds of Pb, formation energies lay 0.12 eV per atom below measured enthalpies on average without the coupling, and 0.03 below with it.", "The hull is built from a list of measured and predicted phases of these elements, in the same method. Most of those were relaxed by a learned potential and then loosely by DFT, which in a few left the potential's cell as it was.", "In our tests the cohesive energies of 22 transition metals missed by 0.4 eV per atom on average, and a compound carries its elements' errors in proportion.", "Without spin–orbit coupling, which lowers free atoms of Tl, Pb, Bi and Po, the cohesive energy is too high.", "A label such as Ag1 counts that element's sites, in the structure's order.", "The formation energy is relative to bcc K, fcc Ag, rhombohedral Bi and Cl₂ molecules.", "Our list of phases has no other structure of this formula, so none was compared.", "r²SCAN+rVV10 puts Cu's and Ag's filled d levels too high, so such a compound's gap is typically 1 to 2 eV too narrow, and can close.", "With spin–orbit coupling a gap in r²SCAN+rVV10 is usually too narrow, so it needn't be nearer the real one than the gap without."], "values": {"formation_energy_eV_per_atom": -1.215, "energy_above_hull_meV_per_atom": 34, "cohesive_energy_eV_per_atom": 2.98, "band_gap_eV": 3.0, "gap_is_direct": true, "least_direct_gap_eV": 3.0, "density_g_per_cm3": 4.12, "volume_Å3_per_atom": 27.27, "magnetic_order": "none", "formation_energy_with_spin_orbit_eV_per_atom": -1.17, "band_gap_with_spin_orbit_eV": 2.09, "least_direct_gap_with_spin_orbit_eV": 2.11, "dimensions_of_bonding": 3, "is_polar": true, "nearest_neighbours_Å": {"Ag–Cl": 2.65, "Bi–Cl": 2.69, "K–Cl": 3.04}, "neighbours": {"K": "6 Cl (3 at 3.04 and 3 at 3.17 Å) [KCl₆ octahedron, angles 77 to 109°]", "Ag1": "6 Cl (3 at 2.71 and 3 at 2.77 Å) [AgCl₆ octahedron, angles 82 to 95°]", "Ag2": "6 Cl (3 at 2.65 and 3 at 2.89 Å) [AgCl₆ octahedron, angles 76 to 102°]", "Bi": "6 Cl (3 at 2.69 and 3 at 2.77 Å) [BiCl₆ octahedron, angles 82 to 99°]", "Cl1": "2 Ag at 2.65 and 2.77 Å, 1 Bi at 2.77 Å and 1 K at 3.17 Å", "Cl2": "1 Bi at 2.69 Å, 2 Ag at 2.71 and 2.89 Å and 1 K at 3.04 Å"}, "shortest_distances_of_other_pairs_Å": {"K–Ag": 3.75, "Ag–Bi": 3.76}, "lowest_mixture_of_other_formulas": [{"formula": "AgCl", "space_group": "Fm-3m", "share_of_atoms": 0.4, "formation_energy_eV_per_atom": -0.673, "structure_is_from": "the Materials Project"}, {"formula": "K2BiCl5", "space_group": "Pnma", "share_of_atoms": 0.4, "formation_energy_eV_per_atom": -1.835, "structure_is_from": "Alexandria"}, {"formula": "BiCl3", "space_group": "Cmc2_1", "share_of_atoms": 0.2, "formation_energy_eV_per_atom": -1.23, "structure_is_from": "our own calculations"}], "energy_above_that_mixture_meV_per_atom": 34}, "structure": {"cell": {"a": 7.091, "c": 18.785}, "sites": [["K", "3a", 0, 0, 0], ["Ag", "3a", 0, 0, 0.1995], ["Ag", "3a", 0, 0, 0.7204], ["Bi", "3a", 0, 0, 0.5203], ["Cl", "9b", 0.0141, 0.3409, 0.7831], ["Cl", "9b", 0.0788, 0.7273, 0.279]], "relaxed_in": "r²SCAN+rVV10", "before_relaxation": {"source": "a calculated one from the Alexandria database", "space_group": "R3", "cell": {"a": 7.217, "c": 19.322}, "sites": [["K", "3a", 0, 0, 0], ["Ag", "3a", 0, 0, 0.2], ["Ag", "3a", 0, 0, 0.7213], ["Bi", "3a", 0, 0, 0.5186], ["Cl", "9b", 0.0107, 0.3397, 0.7824], ["Cl", "9b", 0.0791, 0.7229, 0.275]]}}, "notes_on_the_results": {"notes": ["Through its 6 Cl, Ag1 shares edges with 3 Bi, and corners with 6 Ag (Ag–Cl–Ag 131 to 149°). Through its 6 Cl, Ag2 shares a face with 1 Bi, and corners with 6 Ag (Ag–Cl–Ag 131 to 149°) and 3 Bi. Through its 6 Cl, Bi shares a face with 1 Ag, edges with 3 Ag, and corners with 3 Ag. That count leaves out K.", "No moments survive from a start with parallel spins.", "The band gap is direct, at a point near k = (0, 0, 0.17). The valence bands are as high at the zone-boundary point k = (0, 0.5, 1), to within 0.01 eV. Here k is in the reciprocal axes of the conventional cell."], "on_the_method": {"known_error": "On compounds with a large volume per atom in our tests, it missed measured formation enthalpies by 0.06 eV per atom and volumes by 1.7% on average. Its competing phases and elements may have used any of our builds. Put on one zero, their energies agreed within 0.13 meV per atom in nine of ten, but about one magnetic run in fifty ended in another state."}}, "run_times": {"relaxation_and_ground_state": ["The learned potential PET-MAD, first guess at the structure, which DFT may not use (10 atoms): 11 s on 4 vCPUs (Intel Xeon).", "r²SCAN+rVV10 single point, 3 runs (10 atoms): from 15 s (3×3×3 k-mesh) to 25 s (162 k-points) on 4 vCPUs (Intel Xeon), summing to 64 s.", "r²SCAN+rVV10 relaxation (10 atoms, 50 k-points, 6 steps): 11 s on 16 vCPUs (Intel Xeon).", "r²SCAN+rVV10 single point with band energies, 3 runs (10 atoms, 50 k-points): from 24 s (bands at 7 k-points) to 42 s (bands at 41 k-points) on 4 vCPUs (Intel Xeon), summing to 96 s.", "r²SCAN+rVV10+SOC single point with band energies, 2 runs (10 atoms, 3×3×3 k-mesh): 7 s (with a search for the band edges over many further k-points) and 12 s (bands at 9 k-points) on 16 vCPUs (Intel Xeon).", "Together these used 19 vCPU-minutes."]}}